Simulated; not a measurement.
{"step": "SiI* → I* + Si*", "face": "hexagonal MoSi₂(10-11)", "about": "Part of a network of reactions for the thermal atomic layer deposition of MoSi2 on itself. The slab was cut from the crystal at rev-vdW-DF2's lattice (a = 4.612, c = 6.600 Å), and is 6.8 Å thick, with its lowest 45% of atoms held and Si outermost. In rev-vdW-DF2 it had the lowest surface energy, by only 0.7%, of 24 endings of 6 low-index faces that aren't polar, each in its smallest cell, at chemical potentials midway between those of the film's equilibria with its two neighbouring solids. In rev-vdW-DF2's tests of this slab with Cl, CO and an adatom, a finer k-mesh than the energies' moved an energy of adsorption by up to 0.02 eV (1.5%), a wider cell (where the site was the same) by 0.02 eV (1.3%), and more held layers by 0.03 eV (2.0%), where the percentages are of those energies' mean size. The solid MoSi2 of a cycle's reactions is the usual form, against which this one's static energy is +0.028 eV an atom in rev-vdW-DF2. The film is taken to be this form of the crystal, though it may grow in another, or be amorphous.", "method": "Plane-wave PAW DFT in our DFT code. rev-vdW-DF2 made the structures and vibrations, from starts that learned potentials proposed, and r²SCAN+rVV10, optB88-vdW and RPBE are single points on those structures. optB88-vdW is close kin to rev-vdW-DF2, so their agreement shows little, and RPBE has no dispersion, so it binds large fragments too weakly. A star marks what is adsorbed. Each fragment is alone in its cell on a clean face, where a film that grows is crowded and rough. Energies are electronic, with no zero-point energy unless they say so. The slab is Mo18Si42, with its lowest 27 atoms held, in a cell of 1.07 nm² by 22.5 Å, with a dipole correction. Its k-mesh is 2×2 shifted for structures and 3×3 for energies, which are extrapolated from a Gaussian smearing of 0.2 eV. Each energy had a search for lower electronic states. rev-vdW-DF2's also tested for a magnet, and the other methods have spin only where it found one. Wavenumbers are with the slab held still, so by the reduced mass the stretch of a bond to one of its atoms is too low, by up to about half where that atom is much the lighter. Reactants and products are each at their lowest found, and apart, from runs that aren't among those timed here. Atoms count as bonded within 1.22 times the sum of their covalent radii plus 0.1 Å, and hollows of different stacking aren't told apart.", "search": "The learned potential PET-MAD began 18 scans and 40 guesses with the bonds half made, and refined the lowest, which it also tried at 24 other places. Another learned potential climbed from 32 copies of the lowest tops. DFT tried 4 of the lowest paths, and a lower one may exist. Moves between sites and conformers are taken to be faster than the step. One calculator jumped between all these structures, which is the likely cause of any warning on its trajectory's energy.", "known_errors": ["Against 15 barriers of small molecules on Ru, Rh, Ir and NiAl, derived from measurements (three are those of functionals that match molecular beams, one of them RPBE), the mean absolute error was 0.41 eV (46% of the mean size) in rev-vdW-DF2, 0.50 (55%) in r²SCAN+rVV10, 0.35 (39%) in optB88-vdW and 0.16 (18%) in RPBE. On average rev-vdW-DF2 put the 7 from the gas 0.56 eV (77%) too low, the 5 splittings on the surface 0.29 eV (31%) too low and the 3 recombinations 0.28 eV (22%) too high. In rev-vdW-DF2, 29 differences between them of over 0.2 eV (0.87 on average) were 58% off, and 86% had the right sign. So rev-vdW-DF2 missed our pass mark (0.2 eV and 25%, with differences under 50% off and 85% right in sign). RPBE met it. Trends between faces are barely tested. No measured case had a halogen, a precursor or a large ligand, or was on Mo or a silicide.", "A random 162 steps were searched again on PET-MAD alone, about three times as hard and from another seed. In rev-vdW-DF2 its top was over 0.1 eV lower (about 14% of a typical barrier) in 24, and that much higher in 11. Only 10 of the lower ones were converged saddles that lead to the products, and those were at most 0.5 eV lower.", "As a test of the program alone, VASP made r²SCAN+rVV10 single points on the same structures for 1099 steps of smaller fragments without spin. Its barriers differed from our DFT code's by a mean 0.004 eV (0.6% of their mean size), and by at most 0.03."], "outcome": "The top is a saddle that was converged on DFT's forces, with a negative curvature along its mode. DFT relaxations from its two sides gave the structures before and after it. Those could stop at 0.05 eV/Å, so either may be a shelf and no true minimum.", "top_above_the_reactants_eV": {"rev-vdW-DF2": 0.37, "r²SCAN+rVV10": 0.49, "optB88-vdW": 0.39, "RPBE": 0.47, "range": "0.12 eV, 28% of their mean size (0.12 eV without RPBE)"}, "reaction_energy_eV": {"rev-vdW-DF2": -0.34, "r²SCAN+rVV10": -0.46, "optB88-vdW": -0.33, "RPBE": -0.12, "range": "0.34 eV, 109% of their mean size (0.13 eV without RPBE)", "signs": "agree"}, "rates": {"about": "By transition-state theory, at kT/h over the highest in free energy of the top and the two sides, with no tunnelling, diffusion or count of equivalent paths. Where two fragments meet, a constant is per site, and is to be multiplied by both coverages. The adsorbate's atoms vibrate harmonically on a rigid slab, with imaginary modes and those under 50 cm⁻¹ raised to that, which understates the entropy of what is loosely bound.", "°C": [200, 300, 400], "forward": {"rev-vdW-DF2_zero_point_change_to_the_top_eV": -0.01, "rev-vdW-DF2_prefactor_over_the_top_at_300_°C_per_s": "2.2e+12", "log10_rate_constant_per_s": {"rev-vdW-DF2": [8.5, 9.2, 9.7], "r²SCAN+rVV10": [7.3, 8.2, 8.8], "optB88-vdW": [8.3, 9.1, 9.6], "RPBE": [7.5, 8.4, 9.0], "range": [1.2, 1.0, 0.9], "range_without_RPBE": [1.2, 1.0, 0.9]}}, "backward": {"rev-vdW-DF2_zero_point_change_to_the_top_eV": -0.01, "rev-vdW-DF2_prefactor_over_the_top_at_300_°C_per_s": "3.9e+12", "log10_rate_constant_per_s": {"rev-vdW-DF2": [5.2, 6.5, 7.4], "r²SCAN+rVV10": [2.6, 4.3, 5.6], "optB88-vdW": [5.1, 6.4, 7.4], "RPBE": [6.4, 7.5, 8.3], "range": [3.8, 3.2, 2.7], "range_without_RPBE": [2.6, 2.2, 1.8]}}}, "in_rev-vdW-DF2": {"apart": {"SiI*": "Si to 2 Mo and 3 Si", "I*": "I to 1 Mo and 1 Si", "Si*": "Si to 1 Mo and 4 Si"}, "along_the_path": {"before": {"eV_against_the_top_on_the_structures_mesh": -0.38, "parting_Si1–I2_Å": 2.49, "bonded": "Si to 2 Mo and 2 Si"}, "top": {"eV_against_the_top_on_the_structures_mesh": 0.0, "parting_Si1–I2_Å": 2.99, "bonded": "Si to 2 Mo and 3 Si; I to 1 Si"}, "after": {"eV_against_the_top_on_the_structures_mesh": -0.03, "parting_Si1–I2_Å": 3.46, "bonded": "Si to 2 Mo and 2 Si; I to 1 Si"}}, "at_the_top": {"bonds_to_the_slab_Å": {"Si1–Si(s)": [2.48, 2.6, 2.88], "Si1–Mo(s)": [2.6, 2.68], "I2–Si(s)": [2.75]}, "own_bonds_Å": {"Si1–I2": 2.99}, "bader_charge_e": -0.27, "bader_charges_e": {"Si1": 0.06, "I2": -0.32}, "work_function_eV": {"clean": 5.07, "with_it": 5.05}, "d_band_centre_of_the_bonded_atoms_when_clean_eV": -0.19, "largest_move_of_a_slab_atom_Å": 0.22, "wavenumbers_cm-1": "24i 42 96 186 198 221", "structure_Å": "Si1 0.00 0.00 0.50; I2 2.07 1.27 2.24; Mo(s) 1.26 -0.72 -1.66; Mo(s) -0.19 2.07 -1.21; Si(s) 2.26 1.48 -0.49; Si(s) -0.90 -2.08 -0.49; Si(s) -2.45 0.72 0.01"}}, "notes_on_the_results": {"doubts": ["I* moves an atom of the slab by 0.85 Å, so it doesn't simply lie on the face as that was cut."]}, "run_times": ["a search for a fragment's poses with the learned potential PET-MAD (62 atoms): 93 s on 16 vCPUs (AMD EPYC).", "a search for a step's saddles with the learned potential PET-MAD (62 atoms): 647 s on 16 vCPUs (Intel Xeon).", "rev-vdW-DF2 search for a saddle and its ends in our DFT code, with the learned potential PET-MAD choosing the steps, 2 runs (62 atoms): 172 to 504 s each on 16 vCPUs (AMD EPYC, Intel Xeon).", "rev-vdW-DF2 relaxation of a slab in our DFT code (60 atoms): 35 s on 16 vCPUs (Intel Xeon).", "rev-vdW-DF2 single point on a slab in our DFT code, with a search for lower electronic states, 3 runs (60 to 62 atoms): 17 to 499 s each on 16 vCPUs (AMD EPYC, Intel Xeon).", "r²SCAN+rVV10 single point on a slab in our DFT code, with a search for lower electronic states, 2 runs (60 to 62 atoms): 61 to 174 s each on 16 vCPUs (AMD EPYC, Intel Xeon).", "optB88-vdW single point on a slab in our DFT code, with a search for lower electronic states, 2 runs (60 to 62 atoms): 55 to 101 s each on 16 vCPUs (Intel Xeon).", "RPBE single point on a slab in our DFT code, with a search for lower electronic states, 2 runs (60 to 62 atoms): 34 to 71 s each on 16 vCPUs (Intel Xeon).", "searches for saddles and their ends with a learned potential, and not DFT (62 atoms): 16 s on one shared H100.", "rev-vdW-DF2 force constants of an adsorbate by finite differences in our DFT code (62 atoms): 125 s on 16 vCPUs (Intel Xeon)."]}